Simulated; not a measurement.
{"formula": "Y6PdSi2", "space_group": "P-62m", "property": "optical response and colour of a metal", "method": {"name": "r²SCAN", "program": "dft", "known_error": "In our tests on 21 metals, its reflectance near 633 nm missed the measured one by 4 percentage points in the median, but by 19 to 28 in copper, TiN and AuAl₂, and in an earlier test by 38 in VN."}, "notes": ["The spectrum is that of independent particles, without local fields or spin–orbit coupling. The free electrons' damping isn't calculated, but taken as 0.1 eV. The transitions between bands are smeared by 0.1 eV, and their lifetimes, which would smooth peaks and dips, are left out.", "A reflectance is a flat surface's at normal incidence, and the colour is that of its mirror reflection in daylight. They and ε are means over polarisations. The film is free-standing and has that mean ε, and the sunlight is AM1.5G. The sphere is far smaller than the wavelength, and a value for a range is a mean over photon energy. The dip is the lowest clear local minimum from 390 to 750 nm, and its place is only rough.", "These are the figures of the magnetic order that is given, and can change much with that order. The plasma energy and colour can be far off if the moments are false.", "The lowest plasmon is taken as the first energy at which ε₁ rises through zero with an ε₂ under 2, or under 5 if that zero is sharp. The strongest peak of energy loss can lie far higher. Over 8 eV ε₁ often grazes zero, so the plasmon can be many eV wide, and another zero could have counted. Its energy hasn't been tested against measurement.", "The remaining notes are on the crystal's structure and ground state.", "r²SCAN can give a metal moments that are too large, or that the real one lacks, and can choose the wrong order."], "values": {"unscreened_plasma_energy_of_free_electrons_eV": 1.82, "least_unscreened_plasma_energy_over_polarisations_eV": 1.23, "polarisation_of_plasmon_and_onset": "along c", "lowest_plasmon_eV": 13.52, "interband_onset_eV": null, "reflectance_percent": {"450 nm": 44, "550 nm": 40, "633 nm": 42, "650 nm": 43}, "permittivity_at_633_nm": {"ε1": 2.2, "ε2": 12}, "dip_in_reflectance": {"wavelength_nm": 560, "reflectance_percent": 39}, "interband_ε2": {"0.5 eV": 32, "0.75 eV": 38, "1 eV": 35, "1.25 eV": 26, "1.5 eV": 17, "2 eV": 12, "3 eV": 11, "5 eV": 7.1}, "colour_CIELAB": {"L*": 71, "a*": 0, "b*": -3, "C*": 3}, "sunlight_absorbed_by_an_opaque_piece_percent": 50, "daylight_through_a_10_nm_film_percent": 34, "width_of_hyperbolic_range_eV": 0.0, "absorption_of_a_small_sphere_in_water_um2_per_um3": {"400 to 700 nm": 17, "700 to 1350 nm": 7.3}, "mean_interband_ε2_from_800_to_2500_nm": 31}, "structure": {"cell": {"a": 7.965, "c": 4.188}, "sites": [["Y", "3f", 0.4083, 0, 0], ["Y", "3g", 0.7408, 0, 0.5], ["Pd", "1a", 0, 0, 0], ["Si", "2d", "1/3", "2/3", 0.5]], "relaxed_in": "r²SCAN", "starting_structure": "a calculated one from the Open Quantum Materials Database"}, "ground_state": {"method": "r²SCAN", "program": "dft", "energy_above_hull_meV_per_atom": 72, "magnetic_order": "ferromagnetic"}, "notes_on_the_results": {"notes": ["The free electrons' plasma energy is 1.82 eV (1.2 across c and 2.6 along c). The plasmon is given for light polarised along c, where the crystal conducts best. That polarisation's ε₁ first rises through zero at 0.48 eV, but with an ε₂ of 35 that is too damped to count as a plasmon. The lowest zero that is sharp, or has little loss, is the plasmon at 13.52 eV.", "Up to 8 eV, the mean ε₂ of the transitions between bands has local peaks of 39 at 0.8 eV and 15 at 2.4 eV. For light polarised along c, the ε₂ of the transitions between bands is already over 1 at 0.3 eV, the lowest energy that is looked at, so no onset is given. A clear window, in which it stays under 1 just above the plasmon, is looked for only where the plasmon lies under 5 eV.", "At 633 nm, by axis, ε is 0.86 + 14i across c and 4.9 + 9.2i along c. Depending on the polarisation, it reflects 46% across c and 35% along c, a contrast of 12 points by the unrounded values.", "The absorption of a small sphere of it in water has no strong, clear peak between 0.5 and 5 eV, but rises to 65 μm² per μm³ by 5 eV. The sphere's plasmon needs ε₁ near −3.5 and a small ε₂.", "From 3.62 eV to 4.50 eV, ε₁ is negative for one polarisation and positive for another, and that is the widest of several such stretches. But to count as hyperbolic it has to be larger in size than ε₂ in both, and no such range is 0.05 eV wide. Within that stretch it comes nearest at 4.19 eV, where ε is −1.7 + 8.0i across c and 2.4 + 11i along c."]}, "run_times": {"this_property": ["r²SCAN single point with independent-particle optics (9 atoms, 576 k-points, 149 bands, k·p interpolation between the k-points, spin-polarised): 2.9 min on 16 vCPUs (Intel Xeon)."]}}